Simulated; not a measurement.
{"material": "Hf0.5Zr0.5O2 with Sc on 12.5% of the cation sites and compensating vacancies on 3.12% of the O sites, as a (111) film at -2% biaxial strain", "wanted": "its permittivity, stiffness and piezoelectric constants", "series": ["Hf0.5Zr0.5O2 with 2n Sc on cation sites and n anion vacancies, in a cell of 32 formula units, as a (111) film at -2% strain: the number n changes", "Hf0.5Zr0.5O2 with 4 X on cation sites and 2 anion vacancies, in a cell of 32 formula units, as a (111) film at -2% strain: the element X changes", "Hf0.5Zr0.5O2 with 4 Sc on cation sites and 2 anion vacancies, in a cell of 32 formula units, as a (111) film: the strain changes", "Fluorite oxides with 4 Sc on cation sites and 2 anion vacancies, in a cell of 32 formula units, as a (111) film at -2% strain: the host changes"], "method": "Plane-wave PAW DFT in our DFT code, at 0 K, in a neutral periodic cell of 32 formula units, Hf14Zr14Sc4O62, with a smooth cutoff centred at 570 eV (510 in HSE06). Structures were searched with the learned potential PET-MAD, and relaxed on the forces of r²SCAN+rVV10. The cations are in one fixed quasi-random arrangement. Vacancies and guest anions are on the lowest sites that a search of each stress-free phase found. The search for the tetragonal phase leans against forms in which Hf and Zr lose their eighth bond, so such a form can lie lower. The film is a bulk cell with no surfaces, whose plane is held at this strain from the same composition's stress-free polar phase (positive is tensile). It can stretch and shear out of that plane. The other phases are clamped to that plane, each in the lowest of the orientations that fit it best. One that wasn't found may last in an orientation that fits less well. Values in r²SCAN, PBEsol and LDA are each relaxed again in that functional, on its own lattice. Gaps are between the last filled and the first empty level on four k-points that include Γ, after a search for lower electronic states, and HSE06's are on the r²SCAN+rVV10 structures. Optical permittivities and Born charges are by perturbation theory, on k-points that our DFT code refines. The ions' harmonic response, the stiffness and the Berry phases are by finite differences on the k-point (¼, ¼, ¼).", "definitions": "Permittivities are relative and at fixed strain, stiffnesses are at fixed field, and piezoelectric constants are the proper ones. All are those of one domain, with no part from moving walls, hopping defects or a change of phase. Axes 1, 2 and 3 are x, y and z, which lie along or near each cell's a, b and c. In the polar phase a is the long axis, and c points along the polarisation as counted from the fluorite structure. The tetragonal phase has a cell like the fluorite's, and its fourfold axis is that of its largest shift, which is usually a. d33f is along the normal of the film, with the plane across it clamped. A mean is a third of the trace. Stiffnesses are the slopes of the stress in the strained state, and C13 is that of σ3. The effective polar frequency is that at which one vibration with all the Born charges' strength would give the ions' part of the permittivity. The shifts are means along axis 3, for a field or a strain along it, and linearity is tested only there. Coordinations are Hoppe's effective ones.", "known_errors": ["Mean errors of r²SCAN+rVV10 against measurements at room temperature, with marks that were set beforehand: monoclinic and polar fluorites' static permittivity, 17% on 4 values (mark 25%); bulk yttria-stabilised zirconia's static permittivity, 21% on 4 values (mark 20%) and 44% on 1 change with doping, which misses; doped tetragonal and cubic films' static permittivity, 41% on 6 values (mark 25%), which misses; yttria-stabilised zirconia's optical permittivity, 9% on 1 value (mark 10%).", "For HfO2 and its alloys alone, the sizes were off by these amounts: static permittivity −31 to +145% (8 values).", "For ZrO2 and its alloys alone, the sizes were off by these amounts: static permittivity −11 to +27% (6 values); optical permittivity +9% (1 value).", "Laboratories differ by up to about half on these permittivities. Stiffnesses, piezoelectric constants, strained films and uncompensated vacancies weren't checked against measurements.", "Against denser k-meshes, in one or two doped cells, the semilocal permittivities, stiffnesses and e33 moved by 0.2% at most, and the shears' e by under 2%, but the one k-point splits tetragonal HfO2's two equal principal values by up to 6%.", "In 16 polar cells VASP, along our DFT code's patterns of shifts, differed on average by 2.9% in the ions' part of ε33, 3.7% in e33 and 0.6% in C33.", "In 3 doped hafnias, the standard deviation between two or three quasi-random arrangements was 0 to 2% in the monoclinic phase's mean static permittivity, 1 to 5% in the polar one's, 18 to 39% in the tetragonal one's and 7 to 43% in e33.", "In 5 doped zirconias, the standard deviation between two or three quasi-random arrangements was 0 to 1% in the monoclinic phase's mean static permittivity, 1 to 10% in the polar one's, 2 to 7% in the tetragonal one's and 3 to 32% in e33."], "doubts": ["Some of these results are doubtful; see the notes after them."], "phases": {"polar orthorhombic (Pca2₁)": {"mean_static_permittivity": {"r²SCAN+rVV10": 31.0, "r²SCAN": 32.5, "PBEsol": 34.2, "LDA": 39.2}, "static_permittivity_normal_to_the_film": {"r²SCAN+rVV10": 32.1, "r²SCAN": 33.7, "PBEsol": 36.0, "LDA": 36.0}, "static_permittivity_11_22_33": {"r²SCAN+rVV10": [21.2, 25.9, 45.8], "r²SCAN": [21.3, 26.8, 49.3], "PBEsol": [22.8, 28.2, 51.6], "LDA": [21.8, 30.5, 65.3]}, "mean_optical_permittivity": {"r²SCAN+rVV10": 4.82, "r²SCAN": 4.8, "PBEsol": 5.25, "LDA": 5.25}, "e33_C_per_m2": {"r²SCAN+rVV10": -0.36, "r²SCAN": -0.06, "PBEsol": -0.33, "LDA": -0.46}, "e31_C_per_m2": {"r²SCAN+rVV10": 1.59, "r²SCAN": 1.76, "PBEsol": 1.87, "LDA": 4.12}, "e32_C_per_m2": {"r²SCAN+rVV10": -1.84, "r²SCAN": -2.03, "PBEsol": -2.0, "LDA": -1.87}, "e15_C_per_m2": {"r²SCAN+rVV10": 0.38, "r²SCAN": 0.32, "PBEsol": 0.39, "LDA": 0.27}, "e24_C_per_m2": {"r²SCAN+rVV10": 1.19, "r²SCAN": 1.2, "PBEsol": 1.25, "LDA": 1.94}, "d33f_pm_per_V": {"r²SCAN+rVV10": -2.0, "r²SCAN": -2.49, "PBEsol": -2.62, "LDA": -5.69}, "C11_C22_C33_GPa": {"r²SCAN+rVV10": [367, 428, 443], "r²SCAN": [343, 419, 435], "PBEsol": [349, 407, 424], "LDA": [356, 444, 460]}, "C23_C13_C12_GPa": {"r²SCAN+rVV10": [151, 130, 164], "r²SCAN": [148, 116, 158], "PBEsol": [146, 126, 159], "LDA": [158, 145, 172]}, "C44_C55_C66_GPa": {"r²SCAN+rVV10": [63, 63, 91], "r²SCAN": [62, 59, 86], "PBEsol": [57, 58, 83], "LDA": [45, 65, 76]}, "gap_eV": {"r²SCAN+rVV10": 4.16, "r²SCAN": 4.18, "PBEsol": 3.69, "LDA": 3.71, "HSE06": 5.32}, "lattice_constants_A": {"r²SCAN+rVV10": [5.161, 5.026, 5.066], "r²SCAN": [5.179, 5.036, 5.078], "PBEsol": [5.153, 5.02, 5.059], "LDA": [5.091, 4.99, 5.022]}, "what_explains_them_in_r²SCAN+rVV10": {"angles_deg": [88.1, 88.5, 88.5], "volume_per_cation_site_A3": 32.81, "density_g_per_cm3": 7.825, "by_element": {"Sc": {"coordination": 6.3, "bond_A": 2.132, "bader_charge_e": 2.12, "mean_born_charge_e": 3.92, "shift_against_O_pm_per_MV_per_cm": 2.07, "shift_against_O_pm_per_percent_of_strain": -0.3}, "Hf": {"coordination": 6.6, "bond_A": 2.114, "bader_charge_e": 2.72, "mean_born_charge_e": 5.19, "shift_against_O_pm_per_MV_per_cm": 1.49, "shift_against_O_pm_per_percent_of_strain": -0.45}, "Zr": {"coordination": 6.6, "bond_A": 2.137, "bader_charge_e": 2.68, "mean_born_charge_e": 5.31, "shift_against_O_pm_per_MV_per_cm": 2.14, "shift_against_O_pm_per_percent_of_strain": -0.35}, "O": {"coordination": 3.5, "bond_A": 2.127, "bader_charge_e": -1.36, "mean_born_charge_e": -2.62}}, "mean_stress_in_the_plane_GPa": -5.8, "anions'_mean_polar_shift_A": 0.192, "vacancies'_and_guest_anions'_sites": [{"what": "anion vacancy", "bonded_sites": ["Hf", "Sc", "Zr"], "nearest_dopant_A": 2.0, "nearest_vacancy_A": 5.7}, {"what": "anion vacancy", "bonded_sites": ["Sc", "Zr", "Zr"], "nearest_dopant_A": 2.2, "nearest_vacancy_A": 5.7}], "effective_polar_frequency_per_cm": 255, "ions'_part_of_the_permittivity_33": {"linear": 41.0, "between fields of ±1 MV/cm": 41.0}, "with_the_ions_clamped": {"e33_C_per_m2": 0.47, "C33_GPa": 478}, "ions'_part_of_e33_C_per_m2": {"linear": -0.83, "between strains of ±0.5%": -0.83}}}, "tetragonal (P4₂/nmc)": {"orientation": "It has its fourfold axis at about 55° to the film's normal.", "mean_static_permittivity": {"r²SCAN+rVV10": 35.4, "r²SCAN": 28.1, "PBEsol": 37.3, "LDA": 31.2}, "static_permittivity_normal_to_the_film": {"r²SCAN+rVV10": 42.6, "r²SCAN": 29.7, "PBEsol": 44.0, "LDA": 36.4}, "static_permittivity's_principal_values": {"r²SCAN+rVV10": [20.5, 31.3, 54.5], "r²SCAN": [21.5, 30.0, 32.8], "PBEsol": [21.9, 33.6, 56.4], "LDA": [23.2, 28.8, 41.5]}, "mean_optical_permittivity": {"r²SCAN+rVV10": 4.86, "r²SCAN": 4.8, "PBEsol": 5.29, "LDA": 5.33}, "gap_eV": {"r²SCAN+rVV10": 4.6, "r²SCAN": 4.45, "PBEsol": 4.09, "LDA": 3.92, "HSE06": 5.75}, "lattice_constants_A": {"r²SCAN+rVV10": [5.127, 5.048, 5.052], "r²SCAN": [5.155, 5.08, 5.064], "PBEsol": [5.116, 5.044, 5.047], "LDA": [5.051, 4.998, 5.004]}, "share_of_Hf_and_Zr_with_eight_bonds_of_those_that_vacancies_allow": {"r²SCAN+rVV10": 0.9, "r²SCAN": 0.57, "PBEsol": 0.86, "LDA": 1.0}, "what_explains_them_in_r²SCAN+rVV10": {"angles_deg": [88.0, 89.0, 88.7], "volume_per_cation_site_A3": 32.66, "density_g_per_cm3": 7.862, "by_element": {"Sc": {"coordination": 6.1, "bond_A": 2.121, "bader_charge_e": 2.11, "mean_born_charge_e": 3.89, "shift_against_O_pm_per_MV_per_cm": 1.08}, "Hf": {"coordination": 6.9, "bond_A": 2.14, "bader_charge_e": 2.73, "mean_born_charge_e": 5.25, "shift_against_O_pm_per_MV_per_cm": 1.81}, "Zr": {"coordination": 6.9, "bond_A": 2.156, "bader_charge_e": 2.69, "mean_born_charge_e": 5.36, "shift_against_O_pm_per_MV_per_cm": 1.8}, "O": {"coordination": 3.5, "bond_A": 2.145, "bader_charge_e": -1.36, "mean_born_charge_e": -2.65}}, "mean_stress_in_the_plane_GPa": -3.3, "anions'_mean_tetragonal_shift_along_a_b_c_A": [0.2, 0.01, 0.03], "vacancies'_and_guest_anions'_sites": [{"what": "anion vacancy", "bonded_sites": ["Hf", "Hf", "Sc", "Zr"], "nearest_dopant_A": 2.1, "nearest_vacancy_A": 5.8}, {"what": "anion vacancy", "bonded_sites": ["Hf", "Sc", "Sc", "Zr"], "nearest_dopant_A": 2.1, "nearest_vacancy_A": 5.8}], "effective_polar_frequency_per_cm": 236, "ions'_part_of_the_permittivity_33": {"linear": 38.6, "between fields of ±1 MV/cm": 43.3}}}, "monoclinic (P2₁/c)": {"not_found": "It relaxed to a structure nearer to the tetragonal phase. It ended 0.35 Å rms from the pure tetragonal phase, with 1 atom over 0.7 Å from its sites, and 44% of the way to the monoclinic phase."}}, "changes": {"from": "Hf0.5Zr0.5O2 with Sc on 12.5% of the cation sites and compensating vacancies on 3.12% of the O sites, as a (111) film at 0% biaxial strain", "the polar phase's static permittivity normal to the film": {"r²SCAN+rVV10": 4.4, "r²SCAN": 7.3, "PBEsol": 7.8, "LDA": 9.2, "methods_agree_on_the_sign": "yes", "note": "In at least one method the other case's polar cell is far from its pure phase."}, "the polar phase's e33, in C/m²": {"r²SCAN+rVV10": -0.28, "r²SCAN": 0.31, "PBEsol": -0.02, "LDA": -0.42, "methods_agree_on_the_sign": "no", "note": "In at least one method the other case's polar cell is far from its pure phase."}, "the polar phase's d33 with its plane clamped, in pm/V": {"r²SCAN+rVV10": -3.74, "r²SCAN": -3.25, "PBEsol": -3.99, "LDA": -7.54, "methods_agree_on_the_sign": "yes", "note": "In at least one method the other case's polar cell is far from its pure phase."}, "the tetragonal phase's static permittivity normal to the film, with its fourfold axis at about 55° to the film's normal": {"r²SCAN+rVV10": 4.6, "r²SCAN": -16.5, "PBEsol": 5.2, "LDA": -0.2, "methods_agree_on_the_sign": "no"}}, "r²SCAN+rVV10_structure_of_the_polar_phase": {"cell_A": [[10.319, 0.164, 0.167], [0.097, 10.05, 0.167], [0.097, 0.164, 10.129]], "fractional_positions": {"Sc": "0.9791 0.9999 0.0026; 0.7631 0.4875 0.7300; 0.4880 0.4880 0.5044; 0.5138 0.2668 0.2693", "Hf": "0.9855 0.9909 0.5063; 0.0172 0.7615 0.2571; 0.9908 0.4979 0.4982; 0.0159 0.2642 0.7557; 0.7335 0.7525 0.4999; 0.7369 0.2580 0.5032; 0.4912 0.7492 0.7279; 0.5144 0.7522 0.2463; 0.4900 0.4823 0.0097; 0.5152 0.2583 0.7594; 0.2689 0.9922 0.2448; 0.2290 0.7580 0.0030; 0.2356 0.7589 0.4993; 0.2342 0.2564 0.0091", "Zr": "0.0065 0.7618 0.7578; 0.9899 0.5022 0.0005; 0.0168 0.2541 0.2532; 0.7457 0.9954 0.7465; 0.7623 0.9893 0.2574; 0.7507 0.7603 0.0059; 0.7623 0.4848 0.2517; 0.7632 0.2613 0.9837; 0.4819 0.9722 0.9733; 0.4950 0.0053 0.4886; 0.2517 0.9991 0.7415; 0.2694 0.4887 0.7569; 0.2676 0.4895 0.2538; 0.2349 0.2611 0.5034", "O": "0.8552 0.8869 0.8791; 0.8768 0.8574 0.6296; 0.8694 0.8542 0.3821; 0.8814 0.8545 0.1299; 0.8735 0.6350 0.8450; 0.8314 0.5952 0.5731; 0.9310 0.5903 0.3230; 0.8220 0.5910 0.0851; 0.8772 0.3835 0.8672; 0.8874 0.3560 0.6202; 0.8669 0.3520 0.3730; 0.8939 0.3583 0.1181; 0.8954 0.1319 0.8484; 0.8276 0.0965 0.5903; 0.9255 0.0925 0.3373; 0.8130 0.1049 0.1000; 0.6106 0.8357 0.8623; 0.6297 0.8856 0.6187; 0.6129 0.8797 0.3693; 0.6311 0.9034 0.1136; 0.5934 0.6336 0.6045; 0.6803 0.6520 0.3312; 0.5813 0.6433 0.0778; 0.6243 0.3900 0.8752; 0.6353 0.3761 0.6304; 0.6202 0.3913 0.3811; 0.6385 0.3602 0.1253; 0.6392 0.1214 0.8889; 0.5852 0.1385 0.6091; 0.6641 0.1372 0.3584; 0.3532 0.8529 0.8636; 0.3811 0.8623 0.6092; 0.3651 0.8533 0.3639; 0.3848 0.8446 0.1120; 0.4371 0.5873 0.8359; 0.3358 0.6088 0.5973; 0.4299 0.5922 0.3273; 0.3217 0.5893 0.0757; 0.3716 0.3504 0.8844; 0.3834 0.3515 0.6343; 0.3683 0.3589 0.3850; 0.3864 0.3490 0.1326; 0.4207 0.0827 0.8084; 0.3252 0.0943 0.5650; 0.4321 0.0899 0.3126; 0.3437 0.0923 0.0677; 0.1050 0.8933 0.8747; 0.1314 0.8878 0.6240; 0.1168 0.8948 0.3763; 0.1379 0.8914 0.1281; 0.1609 0.6436 0.8413; 0.0728 0.6549 0.5844; 0.1776 0.6519 0.3370; 0.0674 0.6608 0.0844; 0.1196 0.3896 0.8783; 0.1361 0.3974 0.6276; 0.1158 0.3881 0.3755; 0.1372 0.3959 0.1263; 0.1743 0.1557 0.8365; 0.0756 0.1465 0.5942; 0.1829 0.1539 0.3292; 0.0778 0.1517 0.0849"}}, "notes_on_the_results": {"doubts": ["In every method the polar cell lies 32 to 40% of the way from the pure phase to the tetragonal phase, so its piezoelectric constants can be far from an undistorted one's.", "The methods disagree widely on the polar phase's e33, in C/m²: from -0.46 to -0.06.", "In r²SCAN the tetragonal cell has distorted with the cell's own period, and only 57% of the Hf and Zr that could have eight bonds keep them. That can halve its permittivity. The other methods are in a less distorted form."]}, "run_times": ["one phase's search with PET-MAD, and its r²SCAN+rVV10 relaxations in our DFT code, 3 runs (94 atoms): 1,087 to 1,525 s each on 4 vCPUs (AMD EPYC).", "one phase's search with PET-MAD, and its r²SCAN+rVV10 relaxations in our DFT code, 3 runs (94 atoms): 1,831 to 2,812 s each on 8 vCPUs (AMD EPYC).", "one phase's r²SCAN+rVV10 relaxations in our DFT code as a clamped film, with starts and steps from PET-MAD, 3 runs (94 atoms): 208 to 564 s each on 8 vCPUs (AMD EPYC, Intel Xeon).", "r²SCAN+rVV10 relaxations and responses to fields and strains, for 2 phases, in our DFT code (94 atoms): 6,257 s on 16 vCPUs (Intel Xeon).", "the phases relaxed again in r²SCAN, in our DFT code, with steps from PET-MAD (94 atoms): 357 s on 8 vCPUs (Intel Xeon).", "r²SCAN relaxations and responses to fields and strains, for 2 phases, in our DFT code (94 atoms): 1,523 s on 16 vCPUs (AMD EPYC).", "the phases relaxed again in PBEsol, in our DFT code, with steps from PET-MAD (94 atoms): 172 s on 8 vCPUs (Intel Xeon).", "PBEsol relaxations and responses to fields and strains, for 2 phases, in our DFT code (94 atoms): 1,448 s on 16 vCPUs (Intel Xeon).", "the phases relaxed again in LDA, in our DFT code, with steps from PET-MAD (94 atoms): 243 s on 8 vCPUs (Intel Xeon).", "LDA relaxations and responses to fields and strains, for 2 phases, in our DFT code (94 atoms): 1,130 s on 16 vCPUs (Intel Xeon).", "HSE06 single points in our DFT code, with a search for lower electronic states (94 atoms): 21 s on one H100."]}